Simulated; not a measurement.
{"formula": "Fr2RbTaPo4", "space_group": "I-42m", "property": "electric field gradients and quadrupole couplings", "method": {"name": "r²SCAN+rVV10", "program": "dft", "known_error": "In our tests on 74 crystals, 83 quadrupole couplings of various elements lay typically 10% from the measured ones, and within 25% four times in five, though small ones can be far off."}, "notes": ["The gradients are for atoms at rest. Vzz is the tensor's principal value of largest size. A coupling is the size of eQVzz/h, for the isotope's tabulated quadrupole moment Q (Stone, IAEA, INDC(NDS)-0833, 2021).", "Spin–orbit coupling is left out, which can move the gradients at and beside Ta and Po. In our tests it moved some heavy elements' by next to nothing, and Bi's in Bi₂Se₃ by over half.", "We haven't compared a gradient at Fr and Po with measurement, so the known error doesn't cover it.", "The remaining notes are on the crystal's structure and ground state.", "One compound that might be among its lowest competing phases, Ta₂₁Po₁₃ (structure by analogy, space group P6mm, with 136 atoms in its primitive cell), went uncalculated, so the energy above the hull may be too low.", "Nearly all the compounds of Fr and Po from which the hull is built are copies of like elements' compounds, so a missing competing phase is likelier than usual.", "Without spin–orbit coupling, the gap in r²SCAN+rVV10 of a compound of Pb, Bi or Po can be far wider than the real one, as it is in PbTe and Bi₂Te₃.", "With spin–orbit coupling a gap in r²SCAN+rVV10 is usually too narrow, so it needn't be nearer the real one than the gap without."], "values": {"sites": {"Fr": {"Vzz_1e21_V_per_m2": -21.4, "asymmetry": 0.37}, "Rb": {"Vzz_1e21_V_per_m2": -5.2, "asymmetry": 0.0, "Vzz_axis": "along c", "isotope": "87Rb", "quadrupole_coupling_size_MHz": 16.8, "highest_NQR_line_MHz": 8.4}, "Ta": {"Vzz_1e21_V_per_m2": 0.2, "asymmetry": 0.0, "isotope": "181Ta", "quadrupole_coupling_size_MHz": 15.5, "highest_NQR_line_MHz": 3.31}, "Po": {"Vzz_1e21_V_per_m2": 8.96, "asymmetry": 0.25}}}, "structure": {"cell": {"a": 9.407, "c": 8.834}, "sites": [["Fr", "4c", 0, 0.5, 0], ["Rb", "2a", 0, 0, 0], ["Ta", "2b", 0, 0, 0.5], ["Po", "8i", 0.1665, 0.1665, 0.3232]], "relaxed_in": "r²SCAN+rVV10", "starting_structure": "a guess, made by putting other elements into another crystal's structure, with its cell estimated from like compounds, by learned potentials and a fit to DFT's volumes"}, "ground_state": {"method": "r²SCAN+rVV10", "program": "dft", "energy_above_hull_meV_per_atom": 27, "magnetic_order": "none"}, "run_times": {"this_property": ["r²SCAN+rVV10 single point with electric field gradients (8 atoms, 5×5×5 k-mesh): 31 s on 4 vCPUs (Intel Xeon)."]}}